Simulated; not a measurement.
{"formula": "Tl3LaY2Se6", "space_group": "C2/m", "property": "orbital make-up of the electronic states", "method": {"name": "r²SCAN+rVV10, with Löwdin's projections of the states", "program": "our DFT code", "known_error": "In our tests on 61 crystals, our DFT code and VASP agreed within 0.05 eV on a centre and 1 point on a share nine times in ten, but another choice of orbitals often changes a share by 10 to 60% of itself, and typically moves a centre by 0.1 eV, or by 0.3 for an early metal's d and 0.7 for a metal's p."}, "notes": ["Our DFT code projects the states on free atoms' orbitals, made orthogonal by Löwdin's method, and our own script averages over energy, so counts and shares are approximate.", "A shell's centre is the mean energy of the middle 80% of its filled states, over all its element's atoms, and its marks are the means around their 10% and 90% points. Its count includes its share of the bonds, so a formally empty shell has one too.", "Energies are from the valence-band top, and states are counted down to −12 eV, or −17 for Tl 6s, Tl 6p, La 5d, Y 4d and Se 4p. A shell may have gaps between its marks, so its centre is a mean and needn't be a level. Weight in a distant band can pull a mark far out, and the centre too.", "The shares of the highest filled and the lowest empty state are means over any states that are degenerate with them. Those within 0.3 eV can differ, since a flatter band nearby can outweigh that state.", "The rest of the states lies in shells that aren't named, such as most elements' outer s, or in no orbital, as between the atoms. Most metals' empty p shells aren't projected on, so their neighbours' counts and shares take in part of that weight.", "The d shells of La and Y are wide enough to take in part of the neighbours' states, so their weight in the filled states can be too high.", "The f shell of La is empty in the free atom, so its count is mixed in from other states, and its weight in the filled states depends much on the projection.", "r²SCAN puts the empty f levels of La too low, so their share of the lowest empty states can be too high.", "These states are calculated without spin–orbit coupling, which would split Se 4p and Tl 6p.", "The remaining notes are on the crystal's structure and ground state.", "The gap in r²SCAN+rVV10 is typically 20 to 30% too narrow, by our tests."], "values": {"filled_shells": {"Tl 6s": {"electrons_per_atom": 1.9, "centre_eV": -4.82, "lower_mark_eV": -6.1, "upper_mark_eV": -1.4}, "Tl 6p": {"electrons_per_atom": 0.9, "centre_eV": null, "lower_mark_eV": null, "upper_mark_eV": -2.0}, "La 5d": {"electrons_per_atom": 1.8, "centre_eV": null, "lower_mark_eV": null, "upper_mark_eV": -1.6}, "La 4f": {"electrons_per_atom": 0.2, "centre_eV": -1.78, "lower_mark_eV": -3.2, "upper_mark_eV": -1.0}, "Y 4d": {"electrons_per_atom": 1.7, "centre_eV": null, "lower_mark_eV": null, "upper_mark_eV": -1.6}, "Se 4p": {"electrons_per_atom": 4.6, "centre_eV": -2.49, "lower_mark_eV": -4.1, "upper_mark_eV": -1.4}}, "shares_within_0.3_eV_of_the_valence_band_top_percent": {"Se 4p": 72, "Tl 6s": 20, "La 4f": 3, "Y 4d": 1, "Tl 6p": 1, "the rest": 2}, "shares_within_0.3_eV_of_the_conduction_band_bottom_percent": {"Y 4d": 39, "La 5d": 23, "Tl 6p": 14, "Se 4p": 10, "La 4f": 4, "the rest": 10}, "shares_of_the_highest_filled_state_percent": {"Se 4p": 73, "Tl 6s": 21, "La 4f": 4, "the rest": 2}, "shares_of_the_lowest_empty_state_percent": {"Y 4d": 50, "La 5d": 29, "Se 4p": 10, "Tl 6p": 1, "the rest": 10}}, "structure": {"cell": {"a": 7.318, "b": 12.665, "c": 8.041, "beta": 107.63}, "sites": [["Tl", "2a", 0, 0, 0], ["Tl", "4g", 0, 0.336, 0], ["La", "2d", 0, 0.5, 0.5], ["Y", "4h", 0, 0.1668, 0.5], ["Se", "4i", 0.2232, 0, 0.7068], ["Se", "8j", 0.243, 0.3271, 0.7102]], "relaxed_in": "r²SCAN+rVV10", "starting_structure": "a calculated one from the Alexandria database"}, "ground_state": {"method": "r²SCAN+rVV10", "program": "our DFT code", "energy_above_hull_meV_per_atom": 5, "magnetic_order": "none"}, "notes_on_the_results": {"notes": ["Part of Tl 6p lies far down, among the s bands, which pull its lower mark down to −12.7 eV, and can pull its centre too, which comes out at −4.65 eV, so neither is given as a value.", "Part of La 5d lies far down, among the s bands, which pull its lower mark down to −11.6 eV, and can pull its centre too, which comes out at −3.56 eV, so neither is given as a value.", "Part of Y 4d lies far down, among the s bands, which pull its lower mark down to −11.3 eV, and can pull its centre too, which comes out at −3.41 eV, so neither is given as a value."]}, "run_times": {"this_property": ["Our DFT code, r²SCAN+rVV10 single point with density of states (12 atoms, 4×4×4 k-mesh, 648-point k-mesh for the density of states): 56 s on 16 vCPUs (Intel Xeon)."]}}